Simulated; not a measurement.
{"formula": "Au5Al2Sn2", "space_group": "P-1", "property": "Bader charges", "method": {"name": "r²SCAN, with Bader's analysis of the density", "program": "our DFT code", "known_error": "In our tests on over 100 crystals, our DFT code's and VASP's mean charges of an element differed by 0.01 e in the median, and by about 0.3 e at most, in perchlorates, where our DFT code's match a calculation with all the electrons."}, "notes": ["Sites are numbered by element in the order of the structure's list, and are given only where an element's atoms differ by 0.05 e or more.", "A Bader charge is not an oxidation state: in a salt it's usually smaller, and in an alloy it also counts how the atoms share the space.", "Our own script averages the atoms' charges, and gives any maximum of the density on a bond between two like atoms of a non-metal or metalloid to those atoms.", "Electrons between the atoms, as in an electride, count as an atom's unless the density has a maximum there.", "The values leave out spin–orbit coupling."], "structure": {"cell": {"a": 4.359, "b": 6.875, "c": 6.795, "alpha": 77.19, "beta": 77.33, "gamma": 75.13}, "sites": [["Au", "1a", 0, 0, 0], ["Au", "2i", 0.1428, 0.4686, 0.2989], ["Au", "2i", 0.4161, 0.0362, 0.2949], ["Al", "2i", 0.0292, 0.1705, 0.6024], ["Sn", "2i", 0.3736, 0.32, 0.9189]], "relaxed_in": "r²SCAN", "starting_structure": "a calculated one from the Alexandria database"}, "values": {"mean_charges_e": {"Au": -1.06, "Al": 1.93, "Sn": 0.71}, "charges_of_unlike_sites_e": {"Au1": -0.8, "Au2": -1.0, "Au3": -1.24}, "mean_basin_volumes_Å3": {"Au": 26.5, "Al": 7.4, "Sn": 20.9}}, "ground_state": {"method": "r²SCAN", "program": "our DFT code", "energy_above_hull_meV_per_atom": 79, "magnetic_order": "none"}, "run_times": {"this_property": ["Our DFT code, r²SCAN single point with Bader charges (9 atoms, 540 k-points): 22 s on 16 vCPUs (AMD EPYC)."]}}